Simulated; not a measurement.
{"formula": "InS", "space_group": "R3m", "property": "point defect", "of": {"defect": "As on S's site", "site": ["S", "3a", 0, 0, 0.4959]}, "method": {"name": "DD-RSH-CAM supercell at one k-point, with the atoms held where r²SCAN+rVV10 left them after a search in PBEsol, and corrected for its size", "program": "VASP 6.6.1, with our DFT code for the band gap and the permittivities, and pydefect 0.10.1 for the correction", "known_error": "Four deep acceptors' levels were 0.4 to 1.2 eV deeper than measured."}, "notes": ["The remaining notes are on the crystal's structure and ground state.", "The gap in r²SCAN+rVV10 is typically 20 to 30% too narrow, by our tests."], "caution": "Some of these results are doubtful; see the notes after them.", "structure": {"cell": {"a": 3.869, "c": 24.354}, "sites": [["In", "3a", 0, 0, 0], ["In", "3a", 0, 0, 0.1146], ["S", "3a", 0, 0, 0.2853], ["S", "3a", 0, 0, 0.4959]], "relaxed_in": "r²SCAN+rVV10", "starting_structure": "a calculated one from the Open Quantum Materials Database"}, "values": {"stable_charges": null, "transition_levels": null}, "ground_state": {"method": "r²SCAN+rVV10", "program": "our DFT code", "energy_above_hull_meV_per_atom": 14, "magnetic_order": "none"}, "notes_on_the_results": {"notes": ["Charges from +1 to −1 were calculated, in a supercell of 48 atoms whose images lie 11.4 Å apart. There, at one mean-value k-point, away from Γ, VASP relaxed nine defect structures with PBEsol, and then, with r²SCAN+rVV10, the best at each charge that the defect held. A relaxation stops, often at its first step in the second functional, once it is predicted to gain under 4 meV more in the first or 8 meV in the second, and that gain is counted. One that runs out of steps may have up to 50 meV left. The size correction (after Kumagai and Oba) uses a static permittivity of 6.7 to 9.8 by axis. Of two sites it is on the one that is lowest at a charge of −1, by 0.00 eV in PBEsol. Its other charges were started only there, and on another site its levels may differ.", "VASP then ran DD-RSH-CAM on three of the defect's structures and on the perfect cell, with the atoms held. Those are the states that were stable in r²SCAN or might become so, and the hybrid hasn't tested any other charge. The valence-band top is the perfect cell's highest level, moved by r²SCAN's step from its k-point to the true top, and the gap of 2.0 eV is DD-RSH-CAM's by our DFT code. DD-RSH-CAM's share of exact exchange falls from 100% at short range to 16% at long range, which is the inverse of the crystal's electronic permittivity, and is half way between at 0.4 Å.", "Its levels in DD-RSH-CAM aren't settled, since at a charge of +1 and 0 a carrier has a wide orbital, which in so small a cell gains up to 0.3 eV too much by exchange with itself.", "Counting from the valence-band top, the study from r²SCAN+rVV10's energies, in HSE06's gap of 1.7 eV, has (0/−1) at 0.32 eV. That puts (0/−1) 1.34 eV below HSE06's conduction-band bottom.", "These further numbers aren't settled. By DD-RSH-CAM's own states, at +1, 0 and −1, (+1/0) lies 0.20 eV above the valence-band top, and (0/−1) lies 0.75 eV above the valence-band top. The energy of so spread a hole depends on the cell. At its one k-point, the perfect crystal's highest filled level lies 0.11 eV below the valence-band top, and the hole gains up to 0.27 eV by exchange with itself.", "The remaining notes are on the crystal's structure and ground state.", "The crystal lies 14 meV per atom above another structure of this formula, a measured one (COD 1540925) in space group Pnnm."]}, "run_times": {"this_property": ["Our DFT code, r²SCAN DFPT permittivity and Born charges with their ground state (4 atoms, 256 k-points, 1,372-point k-mesh for the density and further k-points of its own for the field's response): 77 s on 4 vCPUs (AMD EPYC).", "Our DFT code, RPA@r²SCAN dielectric matrix at one q-point with its ground state (4 atoms, 4 k-points, 945 empty bands, 150 eV screening cutoff): 4 s on 16 vCPUs (AMD EPYC).", "Our DFT code, DD-RSH-CAM single point (4 atoms, 196 k-points): 28 s on 16 vCPUs (AMD EPYC).", "Our DFT code, DD-RSH-CAM's screened stand-in single point with band energies (4 atoms, 196 k-points, bands at 1 k-point): 36 s on 16 vCPUs (AMD EPYC).", "Our DFT code, r²SCAN single point, 2 runs (4 atoms): 6 s (100 k-points) and 9 s (432 k-points) on 4 vCPUs (AMD EPYC).", "Our DFT code, r²SCAN single point with band energies, 2 runs (4 atoms, 100 k-points): 6 s (bands at 3 k-points) and 9 s (bands at 82 k-points) on 4 vCPUs (AMD EPYC).", "Our DFT code, HSE06 single point with band energies (4 atoms, 196 k-points, bands at 1 k-point): 36 s on 16 vCPUs (AMD EPYC).", "Our DFT code, r²SCAN single point with band energies (4 atoms, 256 k-points, bands at 4 k-points): 6 s on 4 vCPUs (AMD EPYC).", "Our DFT code, r²SCAN DFPT Γ-point phonons, permittivity and Born charges with their ground state (4 atoms, 256 k-points, 1,372-point k-mesh for the density and further k-points of its own for the field's response): 35 s on 16 vCPUs (AMD EPYC).", "pydefect, finite-size charge corrections, 11 runs: 2 to 3 s each on 4 vCPUs, summing to 23 s.", "Its runs, timed or not, include those on the perfect crystal, and the semilocal search for the defect's structures."]}}